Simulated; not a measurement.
{"formula": "Hf6BAs2", "space_group": "P-62m", "property": "electric field gradients and quadrupole couplings", "method": {"name": "r²SCAN", "program": "dft", "known_error": "In our tests on 74 crystals, 83 quadrupole couplings of various elements lay typically 10% from the measured ones, and within 25% four times in five, though small ones can be far off."}, "notes": ["The gradients are for atoms at rest. Vzz is the tensor's principal value of largest size. A coupling is the size of eQVzz/h, for the isotope's tabulated quadrupole moment Q (Stone, IAEA, INDC(NDS)-0833, 2021). A site's number counts its element's sites in the structure's order.", "Spin–orbit coupling is left out, which can move the gradients at and beside Hf. In our tests it moved some heavy elements' by next to nothing, and Bi's in Bi₂Se₃ by over half."], "caution": "Some of these results are doubtful; see the notes after them.", "structure": {"cell": {"a": 7.192, "c": 3.598}, "sites": [["Hf", "3f", 0.4045, 0, 0], ["Hf", "3g", 0.7615, 0, 0.5], ["B", "1a", 0, 0, 0], ["As", "2d", "1/3", "2/3", 0.5]], "relaxed_in": "r²SCAN", "starting_structure": "a calculated one from the Open Quantum Materials Database"}, "values": {"sites": {"Hf1": {"Vzz_1e21_V_per_m2": -14.0, "asymmetry": 0.84, "isotope": "177Hf", "quadrupole_coupling_size_MHz": 1139, "highest_NQR_line_MHz": 226}, "Hf2": {"Vzz_1e21_V_per_m2": 7.62, "asymmetry": 0.61, "isotope": "177Hf", "quadrupole_coupling_size_MHz": 621, "highest_NQR_line_MHz": 128}, "B": {"Vzz_1e21_V_per_m2": -1.02, "asymmetry": 0.0, "isotope": "11B", "quadrupole_coupling_size_MHz": 1.0, "highest_NQR_line_MHz": 0.502}, "As": {"Vzz_1e21_V_per_m2": -1.75, "asymmetry": 0.0, "Vzz_axis": "along c", "isotope": "75As", "quadrupole_coupling_size_MHz": 13.2, "highest_NQR_line_MHz": 6.59}}}, "ground_state": {"method": "r²SCAN", "program": "dft", "energy_above_hull_meV_per_atom": 10, "magnetic_order": "none"}, "notes_on_the_results": {"notes": ["By Löwdin's projections, As's p orbital along the axis of Vzz holds 1.26 electrons, and the two across it 1.26 each on average. These counts move charge from anions to cations, so they compare only between sites with like neighbours, and to about 0.03 electron. In our tests an imbalance of under 0.2 electron followed the gradient poorly.", "At Hf1, Hf2 and B, a coarser mesh of k-points may change the gradient by up to a quarter, or by 0.04 × 10²¹ V/m² where it is small.", "Where the asymmetry is near 1, Vzz's sign and axis say little."]}, "run_times": {"this_property": ["r²SCAN single point with electric field gradients (9 atoms, 3,312 k-points): 47 s on 16 vCPUs (AMD EPYC).", "r²SCAN single point with electric field gradients (9 atoms, 1,458 k-points): 77 s on 4 vCPUs (AMD EPYC).", "r²SCAN single point (9 atoms, 686 k-points): 55 s on 4 vCPUs (AMD EPYC).", "Together these used 21 vCPU-minutes."]}}